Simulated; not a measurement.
{"material": "RhGe on GaN(000-1)", "family": "contacts to nitride semiconductors", "design": {"semiconductor": "GaN", "face": "(000-1)", "contact": "RhGe"}, "name": "RhGe on GaN(000-1)", "semiconductor": "GaN", "semiconductor_face": "(000-1)", "contact": "RhGe", "contact_structure": "MnP type", "contact_space_group": "Pnma", "spin": "none, so any magnetic order is left out", "terminating_element": null, "segregated_element": null, "method": "Periodic cells of alternating semiconductor and contact, each with two interfaces and its own orientation of the contact, which takes the strain. The learned potential PET-MAD chose each cell's endings and arrangement. Our DFT code then relaxed all but the semiconductor's middle in r²SCAN (PAW, 480 eV). A barrier joins r²SCAN's Fermi level to the bulk's HSE06 band edges through the electrostatic potential in that middle, with spin–orbit coupling in the valence edge. It is the named face's, and the interface energy is the mean of that face's and the opposite one's. The interface energy is against the bulk semiconductor and the strained contact, whose strain energy is the learned potential's, at the chemical potentials given, which are in the middle of any range that is left free, and against the pure element for any added atoms. That with no reservoir has each cell at the potentials that favour it least, of those that the two crystals allow. A relaxation has settled once its forces are under 0.12 eV/Å and the next step promises under 0.03 eV, or once they are under 0.35 eV/Å and two steps have gained under 0.03 eV.", "check_against_measurements": {"summary": "This method failed its comparison with measurements on such contacts. Against published electron barriers of 13 contacts on GaN and AlN, it was 1.16 eV off (root mean square), though studies of n-type and p-type layers differ by more than that among themselves. Within one study, the difference between two contacts was 1.00 eV off, which is worse than the 0.42 eV of predicting none. AlGaN₂, BN, most compounds and interface energies are unchecked. That comparison came before the search was made to favour stoichiometric faces, and a rerun of most of its cases was still worse than predicting none. The calculated gaps of GaN and AlN are 3.15 and 5.61 eV, against a measured 3.43 (Liu et al., MRS Proceedings) and 6.02 (Physical Review B 82, 075208, 2010). So these values are this method's, and aren't known to be a real contact's.", "properties": {}}, "notes": ["with one cell, the barrier is that of the arrangement found, and another search could give a different one", "on this polar face the barrier is rough, as the potential's slope in the semiconductor's middle is followed in a straight line to the face", "every interface is clean and at 0 K; the search lets the outer 3 to 4 Å of each crystal mix, which for a reactive metal can take up most or all of the contact, as that may be only 11 Å thick", "the search is short and can miss the lowest arrangement, and the barriers have no image lowering or band bending", "the k-mesh is shifted to leave out the zone's centre, so states at a band's very edge aren't sampled; a negative barrier means that the Fermi level lies in the band, and its size is rough", "VASP supplied the band edges' small steps from the k-mesh to the true extrema, and the spin–orbit shift", "in choosing the cells, any more or less N than a stoichiometric face has was priced at whichever end of the semiconductor's range of chemical potentials favours it least", "the search could add or remove outer atoms, so the element that meets the contact needn't be the one that usually ends this face"], "caution": "Some of these results are doubtful; see the notes after them.", "electron_barrier_eV": 1.13, "hole_barrier_eV": 2.02, "hse06_band_gap_eV": 3.15, "interface_energy_J_per_m2": 1.54, "interface_energy_with_no_reservoir_J_per_m2": 1.67, "values_are": "means over the cells", "cells_without_a_result": 0, "barrier_standard_error_eV": 0.27, "barrier_standard_error_is": "from the 0.27 eV by which such a contact's cells usually scatter", "chemical_potentials_against_the_elements_eV": {"Ga": -0.65, "N": -0.65, "Rh": -0.56, "Ge": -0.56}, "cells": [{"contact_face": "(010)", "contact_strains_percent": [-0.8, -2.4], "area_angstrom2": 35.2, "formula": "Ga36Ge16N36Rh17", "electron_barrier_eV": 1.13, "hole_barrier_eV": 2.02, "interface_energy_J_per_m2": 1.54, "rough_electron_barrier_at_the_opposite_face_eV": 0.75, "k_mesh": [6, 4, 1], "largest_force_eV_per_angstrom": 0.114, "relaxation_settled": true, "thickest_mixed_layer_angstrom": 0.0, "contact_atoms": 33, "contact_atoms_over_3.6_angstrom_from_the_semiconductors": 24, "structure_from_the_learned_potential": {"lattice_angstrom": [[4.783, 2.761, 0.0], [-3.188, 5.523, 0.0], [-3.463, 1.636, 37.745]], "species": ["Rh", "Ge", "Ge", "Rh", "Rh", "Ga", "Ga", "Ga", "Ga", "N", "N", "N", "N", "Ga", "Ga", "Ga", "Ga", "N", "N", "N", "N", "Ga", "Ga", "Ga", "Ga", "N", "N", "N", "N", "Ga", "Ga", "Ga", "Ga", "N", "N", "N", "N", "Ga", "Ga", "Ga", "Ga", "N", "N", "N", "N", "Ga", "Ga", "Ga", "Ga", "N", "N", "N", "N", "Ga", "Ga", "Ga", "Ga", "N", "N", "N", "N", "Ga", "Ga", "Ga", "Ga", "N", "N", "N", "N", "Ga", "Ga", "Ga", "Ga", "N", "N", "N", "N", "Ge", "Ge", "Rh", "Rh", "Rh", "Rh", "Ge", "Ge", "Ge", "Ge", "Rh", "Rh", "Rh", "Rh", "Ge", "Ge", "Ge", "Ge", "Rh", "Rh", "Rh", "Rh", "Ge", "Ge", "Ge", "Ge", "Rh", "Rh"], "cartesian_positions_angstrom": [[0.198, 0.779, -13.297], [2.925, 4.93, -13.26], [-0.628, 5.765, -13.246], [2.343, 2.61, -13.252], [-0.113, 3.588, -12.418], [-0.014, 0.073, -10.851], [1.686, 2.693, -10.769], [-0.003, 5.506, -10.62], [3.156, 5.524, -10.591], [0.05, 3.641, -10.054], [1.571, 6.495, -10.105], [-1.592, 6.415, -10.036], [3.189, 3.685, -10.026], [1.587, 6.466, -8.107], [1.583, 0.912, -8.092], [3.188, 3.67, -8.086], [0.019, 3.666, -8.057], [3.18, 5.527, -7.486], [0.006, 5.518, -7.483], [1.6, 2.746, -7.454], [4.779, 2.761, -7.455], [-1.599, 2.763, -5.51], [0.003, 5.521, -5.509], [0.002, -0.0, -5.499], [1.598, 2.758, -5.495], [1.592, 6.441, -4.878], [-1.59, 6.439, -4.876], [3.19, 3.684, -4.877], [-0.003, 3.679, -4.882], [1.594, 6.443, -2.917], [-1.594, 6.443, -2.917], [3.188, 3.682, -2.917], [0.0, 3.682, -2.917], [-1.594, 2.761, -2.277], [0.0, 5.522, -2.277], [0.0, 0.0, -2.277], [1.594, 2.761, -2.277], [-1.594, 2.761, -0.32], [0.0, 5.522, -0.32], [0.0, 0.0, -0.32], [1.594, 2.761, -0.32], [1.594, 6.443, 0.32], [-1.594, 6.443, 0.32], [3.188, 3.682, 0.32], [0.0, 3.682, 0.32], [1.594, 6.443, 2.277], [-1.594, 6.443, 2.277], [3.188, 3.682, 2.277], [0.0, 3.682, 2.277], [-1.594, 2.761, 2.917], [0.0, 5.522, 2.917], [0.0, 0.0, 2.917], [1.594, 2.761, 2.917], [-1.595, 2.767, 4.865], [0.002, 5.523, 4.865], [0.003, -0.001, 4.87], [1.593, 2.768, 4.87], [1.593, 6.438, 5.518], [-1.589, 6.445, 5.501], [3.191, 3.689, 5.501], [-0.006, 3.686, 5.518], [-1.584, 6.441, 7.446], [3.189, 3.696, 7.446], [1.597, 6.432, 7.471], [-0.011, 3.696, 7.471], [1.59, 2.766, 8.056], [1.593, 8.284, 8.056], [-1.589, 2.762, 8.145], [0.0, 5.532, 8.146], [-0.009, 0.029, 9.986], [1.611, 2.748, 9.986], [-1.577, 2.728, 10.119], [-0.025, 5.562, 10.12], [3.175, 3.634, 10.663], [1.542, 0.94, 10.664], [1.627, 6.469, 10.703], [0.034, 3.704, 10.703], [0.542, 3.521, 12.549], [1.724, 7.0, 12.55], [3.001, 3.073, 12.735], [0.971, 1.07, 12.737], [1.554, 5.207, 14.199], [-1.093, 4.269, 14.203], [-0.825, 1.844, 14.266], [-0.411, 6.651, 14.264], [0.574, 3.631, 15.967], [1.832, 6.966, 15.969], [0.846, 1.054, 15.858], [2.928, 2.969, 15.855], [1.611, 5.196, 17.673], [-1.071, 4.322, 17.67], [-0.814, 1.752, 17.635], [-0.483, 6.71, 17.638], [0.57, 3.62, 19.392], [1.822, 6.963, 19.399], [0.816, 1.064, 19.354], [2.927, 2.935, 19.375], [1.608, 5.192, 21.144], [-1.068, 4.316, 21.12], [-0.815, 1.748, 21.098], [-0.512, 6.709, 21.112], [0.591, 3.607, 22.832], [1.847, 6.994, 22.81], [0.826, 1.069, 22.885], [2.951, 2.955, 22.894]]}, "structure_relaxed_in_r2scan": {"lattice_angstrom": [[4.783, 2.761, 0.0], [-3.188, 5.523, 0.0], [-3.518, 1.66, 37.652]], "species": ["Rh", "Ge", "Ge", "Rh", "Rh", "Ga", "Ga", "Ga", "Ga", "N", "N", "N", "N", "Ga", "Ga", "Ga", "Ga", "N", "N", "N", "N", "Ga", "Ga", "Ga", "Ga", "N", "N", "N", "N", "Ga", "Ga", "Ga", "Ga", "N", "N", "N", "N", "Ga", "Ga", "Ga", "Ga", "N", "N", "N", "N", "Ga", "Ga", "Ga", "Ga", "N", "N", "N", "N", "Ga", "Ga", "Ga", "Ga", "N", "N", "N", "N", "Ga", "Ga", "Ga", "Ga", "N", "N", "N", "N", "Ga", "Ga", "Ga", "Ga", "N", "N", "N", "N", "Ge", "Ge", "Rh", "Rh", "Rh", "Rh", "Ge", "Ge", "Ge", "Ge", "Rh", "Rh", "Rh", "Rh", "Ge", "Ge", "Ge", "Ge", "Rh", "Rh", "Rh", "Rh", "Ge", "Ge", "Ge", "Ge", "Rh", "Rh"], "cartesian_positions_angstrom": [[0.221, 0.764, -13.32], [2.927, 4.927, -13.234], [-0.583, 5.788, -13.271], [2.326, 2.631, -13.249], [-0.14, 3.606, -12.412], [-0.03, 0.069, -10.887], [1.685, 2.683, -10.793], [-0.013, 5.513, -10.655], [3.144, 5.53, -10.589], [0.051, 3.642, -10.063], [1.56, 6.499, -10.095], [-1.604, 6.412, -10.04], [3.186, 3.688, -10.03], [1.581, 6.471, -8.117], [1.581, 0.91, -8.107], [3.189, 3.673, -8.097], [0.022, 3.669, -8.074], [3.181, 5.533, -7.485], [0.004, 5.517, -7.477], [1.599, 2.748, -7.454], [4.777, 2.764, -7.448], [-1.6, 2.764, -5.515], [0.0, 5.52, -5.512], [-0.002, -0.001, -5.5], [1.595, 2.756, -5.5], [1.591, 6.441, -4.874], [-1.592, 6.439, -4.872], [3.186, 3.686, -4.874], [-0.003, 3.679, -4.878], [1.594, 6.443, -2.917], [-1.594, 6.443, -2.917], [3.188, 3.682, -2.917], [0.0, 3.682, -2.917], [-1.594, 2.761, -2.277], [0.0, 5.522, -2.277], [0.0, 0.0, -2.277], [1.594, 2.761, -2.277], [-1.594, 2.761, -0.32], [0.0, 5.522, -0.32], [0.0, 0.0, -0.32], [1.594, 2.761, -0.32], [1.594, 6.443, 0.32], [-1.594, 6.443, 0.32], [3.188, 3.682, 0.32], [0.0, 3.682, 0.32], [1.594, 6.443, 2.277], [-1.594, 6.443, 2.277], [3.188, 3.682, 2.277], [0.0, 3.682, 2.277], [-1.594, 2.761, 2.917], [0.0, 5.522, 2.917], [0.0, 0.0, 2.917], [1.594, 2.761, 2.917], [-1.591, 2.768, 4.868], [0.006, 5.525, 4.868], [0.005, 0.001, 4.875], [1.596, 2.768, 4.875], [1.599, 6.441, 5.518], [-1.584, 6.446, 5.504], [3.194, 3.692, 5.504], [-0.001, 3.69, 5.518], [-1.572, 6.448, 7.454], [3.201, 3.704, 7.454], [1.609, 6.439, 7.476], [0.001, 3.702, 7.476], [1.602, 2.774, 8.06], [1.606, 8.29, 8.06], [-1.577, 2.772, 8.147], [0.015, 5.538, 8.148], [0.016, 0.04, 9.998], [1.632, 2.762, 9.997], [-1.566, 2.739, 10.128], [-0.01, 5.566, 10.13], [3.203, 3.652, 10.66], [1.571, 0.956, 10.659], [1.637, 6.482, 10.724], [0.051, 3.706, 10.722], [0.51, 3.525, 12.58], [1.718, 6.972, 12.582], [2.969, 3.086, 12.726], [0.966, 1.038, 12.727], [1.502, 5.153, 14.229], [-1.164, 4.249, 14.231], [-0.846, 1.808, 14.289], [-0.449, 6.65, 14.287], [0.542, 3.582, 15.984], [1.782, 6.964, 15.986], [0.839, 1.038, 15.888], [2.91, 2.97, 15.897], [1.592, 5.165, 17.638], [-1.108, 4.316, 17.633], [-0.82, 1.772, 17.64], [-0.474, 6.684, 17.64], [0.541, 3.58, 19.349], [1.777, 6.947, 19.359], [0.824, 1.031, 19.32], [2.905, 2.949, 19.337], [1.598, 5.162, 21.078], [-1.091, 4.323, 21.036], [-0.812, 1.791, 21.028], [-0.483, 6.7, 21.052], [0.559, 3.587, 22.776], [1.803, 7.003, 22.699], [0.837, 1.064, 22.76], [2.947, 2.986, 22.781]]}}], "notes_on_the_results": {"notes": ["the search could add or remove atoms at the chemical potentials given, as if from a reservoir, and the interface energy includes what that gained; had the two crystals been their only source, with pure elements left over, the same cells would give 1.67 J/m², or less if those elements reacted in turn", "the learned potential has this contact's own cell up to 4% from r²SCAN's, so its choice of cells, and the strain energy that the interface energy rests on, are less sure"]}, "run_times": ["structure search with the learned potential PET-MAD, 2 runs (105 to 113 atoms): 479 to 605 s each on 16 vCPUs (AMD EPYC, Intel Xeon).", "r²SCAN relaxation in our DFT code (105 atoms): 92 s on 16 vCPUs (AMD EPYC).", "r²SCAN single point in our DFT code (105 atoms): 318 s on 16 vCPUs (Intel Xeon)."]}